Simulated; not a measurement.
{"formula": "Mo2N", "space_group": "I4_1/amd", "property": "dilute substitutional solute", "of": {"solute": "O", "on_the_site_of": "N"}, "method": {"name": "r²SCAN supercell, relaxed in a fixed cell and corrected for its strain", "program": "dft", "known_error": "In pure non-magnetic metals, plain r²SCAN missed 22 measured heats of solution by 0.13 eV on average and up to 0.5, 32 changes of volume by 0.6 Å³ and up to 3.8, with transition metals' the worst, and 18 bindings with a vacancy by 0.07 eV and up to 0.2, and all three heats at saturation were 0.3 to 0.7 eV too high; no compound was checked."}, "notes": ["One atom of O took the place of one of N in a supercell of 72 atoms that repeats every 9.9 Å, and the atoms were relaxed in the fixed cell.", "No site between the atoms was calculated. Each relaxation kept its starting symmetry, so a lower form with less would have been missed. Zero-point motion and the entropy of vibrations are left out.", "The remaining notes are on the crystal's structure and ground state.", "A real form can lie above another if it is made at high pressure or temperature. DFT can also misrank two forms, as r²SCAN puts rutile above anatase, and hcp Co above bcc."], "caution": "The crystal's structure or ground state is in some doubt; see the notes after the results.", "values": {"replaces": "N", "heat_of_solution_from_its_element_eV": -1.88, "chemical_potential_of_the_replaced_atom_for_that_heat_from_its_element_eV": -1.09, "heat_of_solution_at_saturation_eV": 1.28, "change_of_volume_Å3_per_solute_atom": 0.9}, "structure": {"origin_choice": 2, "cell": {"a": 4.256, "c": 7.922}, "sites": [["Mo", "8e", 0, 0.25, 0.1386], ["N", "4a", 0, 0.75, 0.125]], "relaxed_in": "r²SCAN", "starting_structure": "a measured one from the Crystallography Open Database"}, "ground_state": {"method": "r²SCAN", "program": "dft", "energy_above_hull_meV_per_atom": 44, "magnetic_order": "none"}, "notes_on_the_results": {"notes": ["Its heat of solution on N is −1.88 eV, counted from O₂ molecules, so dissolving it gives off heat. That is for the growth of the host that favours the solute most, with a chemical potential, counted from the element at 0 K, of −1.09 eV for N, in equilibrium with elemental Mo. At saturation the heat on N is 1.28 eV, with chemical potentials, counted from the elements at 0 K, of −3.16 eV for O and −1.09 eV for N, in equilibrium with elemental Mo and solid MoO₂ from the Materials Project. The higher that is, the less dissolves there. The other elements' sites weren't calculated, and may be cheaper. The host lies 44 meV per atom above its competing phases, which set the chemical potentials. Its own atoms' are on average that much higher, and one element's may be several times that, which would shift the heats.", "Relaxing moves the nearest atoms: 6 Mo by 0.07 Å outwards on average. By the cell's stress and the host's bulk modulus, each atom of O would swell the crystal by 0.9 Å³, or 8% of a mean atom's volume. No moment was put on the solute.", "The remaining notes are on the crystal's structure and ground state.", "Another structure of this formula, one built by analogy with a form of Tc₂N, in space group P6_3/mmc, lies 25 meV per atom below the crystal."]}, "run_times": {"this_property": ["Choice of a supercell: 2 s on 16 vCPUs (Intel Xeon).", "r²SCAN single point, 6 runs: from 18 s (6 atoms, 2,160 k-points) to 5.6 min (72 atoms, 180 k-points) on 16 vCPUs (AMD EPYC), summing to 14 min.", "r²SCAN relaxation in a fixed cell, 2 runs (72 atoms, 3×3×3 k-mesh): 1.9 min (5 steps) and 3.9 min (10 steps) on 16 vCPUs (AMD EPYC).", "Together these used 5.2 vCPU-hours.", "Its runs, timed or not, include those on the perfect crystal, but not any shared ones behind its elements' energies and its competing phases."]}}